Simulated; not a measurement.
{"formula": "RbSmSe2", "space_group": "R-3m", "property": "lattice thermal conductivity", "of": {"temperature_K": 600}, "method": {"name": "the phonons' Boltzmann equation with three-phonon, four-phonon and isotope scattering, and wave-like tunnelling between branches, on forces from r²SCAN+rVV10", "program": "Our DFT code, phono3py 4.13 and FourPhonon 1.3, with our own scripts for the force constants", "known_error": "In our tests near 300 K, some in PBEsol, crystals that were too anharmonic for this method or had imaginary modes came out at 0.3 to 4 times the measured value."}, "notes": ["The 4f levels of Sm, which scatter phonons and hold heat in a real crystal, are left out.", "Wavevectors q are in the reciprocal axes of the conventional cell.", "Our tests of these vibrations against measurement had no crystal with a partly filled 4f shell in the core.", "The remaining notes are on the crystal's structure and ground state.", "Sm is calculated as trivalent, with its 4f electrons held in the core, so their moment and levels are left out. Its PAW file is pslibrary's, regenerated with an added f projector that was set by agreement with VASP.", "Sm's empty 4f level may really lie below the conduction band, and narrow the gap.", "The gap in r²SCAN+rVV10 is usually too narrow, unless a real 4f level lies inside it."], "caution": "Some of these results are doubtful; see the notes after them.", "structure": {"cell": {"a": 4.277, "c": 23.718}, "sites": [["Rb", "3a", 0, 0, 0], ["Sm", "3b", 0, 0, 0.5], ["Se", "6c", 0, 0, 0.2337]], "relaxed_in": "r²SCAN+rVV10", "starting_structure": "a measured one from the Crystallography Open Database"}, "values": {"conductivity_W_per_m_K": null}, "ground_state": {"method": "r²SCAN+rVV10", "program": "our DFT code", "energy_above_hull_meV_per_atom": 0, "magnetic_order_without_4f_moments": "none"}, "notes_on_the_results": {"notes": ["The conductivity isn't settled, since in displacements as large as thermal motion's at 600 K the cubic forces are 30.3% of the harmonic ones, and we trust force constants of the lattice at rest only up to 30%. Its phonons' widths are on average 2.9% of their frequencies. The fitted force constants give no imaginary phonon.", "The solution itself came to 1.56 W/(m K), as a mean over directions. That and the figures below may be far off, and count as no values. In our tests, crystals that were too anharmonic mostly came out at 0.4 to 0.9 times their measured conductivities, but CuI at 4 times. The force constants were fitted to the forces in 108 randomly displaced supercells, with Born charges found by perturbation theory in our DFT code with r²SCAN.", "By direction, the solution came to 1.81 W/(m K) in the plane of a and b, and 1.05 along c.", "The heat capacity is 1.31 MJ/(m³ K). In displacements as large as classical thermal motion's, the cubic forces are 30% of the harmonic ones. The strongest bonds set that figure, which says little of a loosely held atom. Over all the modes, most of which carry little heat, the phonons' widths are on average 2.9% of their frequencies, and would be 1.9% without four-phonon scattering. Four-phonon collisions make 16% of the scattering of those that carry the heat.", "Half of the heat is carried by phonons below 52 cm⁻¹, and nine tenths below 105, in a spectrum that reaches 200. Half is carried by free paths of over 8.0 nm, in modes that hold 4.8% of the heat capacity. Half is carried by phonons that are faster than 1.8 km/s, and half by those that live longer than 4.7 ps. These medians follow whichever modes still carry the heat, so more scattering can raise them.", "By frequency, in steps of 20 cm⁻¹ from zero, the shares of the heat are 15, 18, 29, 19, 8, 3, 1 and 3%, with 3% above 160. By branch, counted from the lowest at each wavevector, the first 6 carry 30, 27, 21, 3, 8 and 3%, and the other 6 together 8%.", "These are the 8 modes with the largest shares of the heat on this mesh of 3,969 wavevectors, each with its number of equivalent wavevectors, its frequency, speed and lifetime, and their joint share: branch 1 at q = (0, 1/21, 1/3), ×6, 14 cm⁻¹, 2.2 km/s, 70 ps, 1.9%; branch 3 at q = (1/21, 0, 0), ×6, 17 cm⁻¹, 4.0 km/s, 21 ps, 1.9%; branch 2 at q = (1/21, 0, 1/3), ×6, 14 cm⁻¹, 2.2 km/s, 60 ps, 1.7%; branch 2 at q = (1/21, 0, 0), ×6, 10 cm⁻¹, 2.4 km/s, 44 ps, 1.5%; branch 3 at q = (0, 0, 1/3), ×2, 17 cm⁻¹, 3.5 km/s, 48 ps, 1.5%; branch 1 at q = (1/21, 0, 1/3), ×6, 12 cm⁻¹, 1.8 km/s, 63 ps, 1.1%; branch 1 at q = (1/21, 0, 0), ×6, 9 cm⁻¹, 2.2 km/s, 28 ps, 0.8%; branch 3 at q = (2/21, 1/21, 0), ×12, 43 cm⁻¹, 3.6 km/s, 7.4 ps, 0.8%. The modes nearest Γ also stand for the longer waves that the mesh misses, so their shares, and those of the lowest frequencies, depend on the mesh. The four-phonon rates are sampled at random, so the lifetime and share of a mode that is scattered mostly that way can be far off.", "It would be 24% higher without four-phonon scattering, 1% higher with one isotope of each element, and 2% lower by relaxation times, which treat every collision as resisting the flow. Tunnelling between modes gives 6% of it, or 0.10 W/(m K), which is left out of the shares of the heat above. Our own correction for the longest sound waves, which phono3py's mesh samples poorly, gives 5% of the conductivity. In grains of 100 nm, whose walls scatter every phonon, it is 1.34 W/(m K), or 86% as much. That includes 0.10 W/(m K) of tunnelling, which was calculated again with the walls' scattering added to the modes' widths. Of the heat in those grains, tunnelling aside, half is carried below 56 cm⁻¹ and nine tenths below 112, and the lowest three branches carry 75%. With tunnelling, the conductivity within such a grain is 1.59 W/(m K) along a, 1.59 along b and 0.85 along c. Tunnelling isn't calculated again for the mean values without four-phonon scattering and with one isotope of each element, but is held at 0.10 W/(m K).", "By the fitted force constants, the lowest optical mode at Γ is 72 cm⁻¹, moving the atoms mostly perpendicular to c, with 74% of its kinetic energy on Rb and 23% on Sm; and the lowest mode of the waves that double the cell, at q = (0, 0, 3/2), is 35 cm⁻¹, moving the atoms mostly perpendicular to c, with 57% of its kinetic energy on Sm and 43% on Se. Under 40 cm⁻¹ the fit can be off by tens of cm⁻¹, and can hide a weak instability. A mode can be low because its atoms are heavy, so these shares needn't show which atom is held most loosely.", "A separate calculation of its harmonic spectrum, by frozen waves, found no imaginary mode at its own wavevectors."]}, "run_times": {"this_property": ["Drawing of randomly displaced supercells: 1 s on 4 vCPUs (AMD EPYC).", "Our DFT code, r²SCAN+rVV10 single point, 58 runs: from 9 s (20 atoms, 16 k-points) to 27 s (32 atoms, 18 k-points) on 16 vCPUs (AMD EPYC), summing to 13 min.", "Our DFT code, r²SCAN+rVV10 single point, 54 runs: from 12 s (16 atoms, 2×2×2 k-mesh) to 27 s (24 atoms, 9 k-points) on 4 vCPUs (AMD EPYC), summing to 18 min.", "Our DFT code, r²SCAN DFPT permittivity and Born charges with their ground state (4 atoms, 196 k-points, 256-point k-mesh for the field's response in a reduced basis, 672-point k-mesh for the sum of the electric susceptibility): 3.1 min on 4 vCPUs (AMD EPYC).", "phono3py and FourPhonon, phonon Boltzmann transport with three-phonon scattering and randomly sampled four-phonon processes, after a fit of force constants to given forces (4 atoms, 3,969 three-phonon q-points): 3.1 min on 16 vCPUs (AMD EPYC).", "Together these used 5.6 vCPU-hours."]}}